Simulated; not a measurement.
{"formula": "Sr2BiHfO6", "space_group": "P2_1/c", "property": "a calculation that gave no result", "of": {"calculation": "the phonons' Boltzmann equation", "settings": {"functional": "r2SCAN", "temperature": 300, "grain": 100}}, "method": {"name": "the phonons' Boltzmann equation, for the crystal as relaxed in r²SCAN", "program": "dft"}, "notes": ["The remaining notes are on the crystal's structure and ground state.", "Without a U, r²SCAN can turn an insulating oxide or halide with moments into a metal.", "r²SCAN can give a metal moments that are too large, or that the real one lacks, and can choose the wrong order."], "caution": "The crystal's structure or ground state is in some doubt; see the notes after the results.", "structure": {"cell": {"a": 5.859, "b": 5.971, "c": 10.186, "beta": 125.04}, "sites": [["Sr", "4e", 0.2598, 0.0427, 0.7496], ["Bi", "2a", 0, 0, 0], ["Hf", "2d", 0.5, 0, 0.5], ["O", "4e", 0.1698, 0.0303, 0.2596], ["O", "4e", 0.2609, 0.6982, 0.0456], ["O", "4e", 0.3534, 0.2163, 0.0494]], "relaxed_in": "r²SCAN", "starting_structure": "a calculated one from the Alexandria database"}, "ground_state": {"method": "r²SCAN", "program": "dft", "energy_above_hull_meV_per_atom": 62, "magnetic_order": "ferromagnetic", "kind_of_order_is_decided_in_this_method": false}, "notes_on_the_results": {"notes": ["The conductivity isn't settled, since in 8 of the 35 pairs of displaced supercells the electrons settled with other magnetic moments than the crystal's at rest. The supercells have other k-points and another smearing than the ground state, which can change a metal's moments too.", "The remaining notes are on the crystal's structure and ground state.", "The magnetic order is undecided, since no order with opposed spins was tried.", "By the formula's charges, its Bi has a partly filled s shell, so in the real crystal those ions may split into two valences, and have no moments. In our tests the lowest forms of BaBiO₃, SrBiO₃ and BiO₂ had two Bi sites and no moments."]}, "run_times": {"this_calculation": ["Drawing of randomly displaced supercells: 2 s on 4 vCPUs (Intel Xeon).", "r²SCAN single point, 74 runs (spin-polarised): from 72 s (60 atoms, 30 k-points) to 64 min (100 atoms, 36 k-points) on 16 vCPUs, summing to 14 h.", "Together these used 219 vCPU-hours."]}}